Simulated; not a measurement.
{"material": "amorphous Si₇₂Ge₂₁B₇ oxide", "family": "silicate glasses and oxynitrides", "design": {"base": "Si", "second": "Ge", "second_percent": 21, "third": "B", "third_percent": 7, "fourth": null, "fourth_percent": 0, "nitrogen": 0}, "nominal_atomic_percent": {"B": 2.36, "Ge": 7.08, "O": 66.27, "Si": 24.28}, "method": "One cell of this glass, which learned potentials quenched from the melt and DFT then relaxed. One cell's values scatter about the glass's. Springs kept the hot anions from pairing. So fast a quench leaves more disorder than a real glass has, and the composition may really crystallise or unmix. VASP then calculated the cells in r²SCAN+rVV10 at one k-point, without spin. A cell counts as relaxed if no force is over 0.15 eV/Å. A learned potential proposes how the ions follow a strain or a field, and directions in which it slides are pinned. That can leave one cell's modulus a fifth too high. The moduli are Voigt's averages, an upper bound. Neighbours are counted within 1.32 times the cation's usual distance to its three nearest anions, and their means are over the cations. The mean bond length averages each kind of bond's median. The formation energy is from the elements' crystals and molecules, whose runs had their own cutoff and k-meshes, with no correction. The electrons' responses are plain r²SCAN's. The spectrum is of independent electrons on a finer mesh, with the empty bands raised by HSE06's shift. Tauc's line is fitted where α is 30,000 to 100,000 per cm, and no gap is given where it ends well below the cells' lowest transitions. The index is at 633 nm, from ε∞ in a finite field, with that spectrum's dispersion.", "check_against_measurements": {"summary": "Against measurements on dense films and bulk glasses of oxides and oxynitrides, this method's mean error, and its root-mean-square error in a change, were: density 1% low and 5% (45 cases); Young's modulus 18% low and 21% (29 cases); index 1% high and 3% (34 cases); dielectric constant κ 3% low and 37% (76 cases); Tauc gap 13% low and 23% (31 cases, and 1 with no value). Over amorphous materials of all sorts, they were 1% high and 2% for 50 bond lengths, and 1% high and 13% for 53 coordination numbers. No formation energy or thermal conductivity was compared.", "properties": {"density": {"bar": "met", "least_change_taken_as_resolved": "12%"}, "Young's modulus": {"bar": "missed, with an error in a change of 21% (23% among films), against a bar of 11% and 64% for predicting no change", "least_change_taken_as_resolved": "26%"}, "refractive index": {"bar": "missed, with an error in a change of 4.1% among films, against a bar of 3.5% and 19% for predicting no change", "least_change_taken_as_resolved": "7%"}, "dielectric constant κ": {"bar": "missed, with an error in a change of 37% (45% among films), against a bar of 15% and 90% for predicting no change", "least_change_taken_as_resolved": "57%"}, "Tauc gap": {"bar": "missed, with an error in a change of 23%, against a bar of 9% and 39% for predicting no change", "least_change_taken_as_resolved": "26%"}, "mean bond length": {"bar": "missed, with an error in a change of 2.7% among films, against a bar of 2% and 22% for predicting no change", "least_change_taken_as_resolved": "4%"}, "mean coordination number": {"bar": "missed, with an error in a change of 13% (15% among films), against a bar of 10% and 69% for predicting no change", "least_change_taken_as_resolved": "17%"}}}, "atoms_in_the_cell": {"B": 4, "Ge": 7, "O": 68, "Si": 24}, "density_g_per_cm3": 2.492, "youngs_modulus_gpa": 53.585, "mean_coordination": 3.886, "mean_bond_length_angstrom": 1.623, "formation_energy_ev_per_atom": -2.664, "static_dielectric_constant": 4.113, "refractive_index": 1.49, "tauc_gap_ev": 6.734, "bulk_modulus_gpa": 28.261, "shear_modulus_gpa": 22.629, "electronic_dielectric_constant": 2.194, "hse06_gap_between_levels_at_gamma_ev": 6.297, "failures": [], "structure_from_the_learned_potential": {"cubic_cell_side_angstrom": 11.607, "positions_angstrom": {"B": [[2.244, 11.385, 7.923], [6.91, 8.862, 0.86], [7.134, 1.224, 6.805], [3.172, 2.036, 4.578]], "Ge": [[7.317, 7.849, 3.336], [6.898, 2.53, 4.416], [9.839, 3.28, 4.321], [2.348, 8.293, 5.191], [8.979, 9.958, 11.285], [3.238, 10.911, 3.712], [11.12, 0.599, 3.537]], "O": [[6.062, 9.804, 1.404], [3.879, 5.413, 4.422], [7.328, 7.778, 1.584], [0.297, 7.431, 11.115], [9.484, 6.68, 11.402], [7.152, 4.513, 7.965], [1.42, 7.787, 3.803], [11.236, 2.311, 3.947], [2.659, 0.929, 3.957], [10.14, 9.055, 0.65], [0.166, 4.593, 10.065], [4.964, 10.911, 3.646], [7.317, 1.171, 5.429], [9.566, 5.467, 9.02], [3.294, 0.473, 7.429], [2.488, 8.632, 10.514], [5.581, 2.504, 3.284], [6.526, 3.801, 5.526], [3.942, 2.385, 10.511], [6.643, 4.141, 1.396], [8.14, 1.623, 7.65], [2.649, 10.413, 2.143], [9.535, 0.417, 2.902], [3.947, 3.229, 1.445], [0.474, 0.246, 2.155], [10.744, 6.782, 5.679], [4.475, 2.833, 7.922], [7.369, 6.316, 9.866], [5.243, 4.59, 9.74], [1.136, 11.175, 7.165], [2.558, 3.199, 4.243], [9.506, 3.193, 6.024], [8.347, 2.872, 3.51], [11.3, 11.131, 4.917], [1.83, 3.477, 11.605], [8.294, 5.768, 5.925], [1.153, 10.634, 11.532], [2.402, 5.964, 10.819], [2.592, 1.051, 0.758], [2.362, 10.905, 9.193], [10.377, 3.109, 8.409], [2.186, 7.46, 1.328], [1.694, 5.35, 2.865], [7.469, 9.057, 11.223], [10.576, 0.956, 6.985], [10.053, 4.964, 3.997], [6.107, 2.0, 0.555], [8.667, 11.423, 0.473], [4.181, 1.942, 5.506], [7.093, 0.353, 2.512], [0.17, 5.402, 7.632], [7.613, 3.71, 10.501], [2.533, 10.014, 5.037], [1.403, 5.24, 5.422], [11.278, 6.963, 1.947], [8.864, 7.328, 3.902], [7.173, 9.543, 3.758], [2.631, 4.122, 9.136], [4.024, 7.838, 5.333], [1.448, 7.62, 6.546], [10.402, 9.941, 7.231], [9.498, 8.021, 9.042], [9.486, 10.472, 9.701], [6.018, 6.835, 3.878], [0.224, 9.394, 9.331], [8.616, 2.24, 1.006], [5.682, 6.064, 6.355], [5.918, 0.839, 7.289]], "Si": [[4.111, 3.49, 9.329], [1.713, 11.396, 1.238], [4.456, 1.492, 7.038], [7.373, 3.056, 0.348], [10.662, 7.517, 0.532], [8.484, 0.763, 1.74], [6.948, 5.04, 6.458], [1.532, 9.895, 10.135], [11.255, 11.178, 6.554], [10.88, 4.619, 8.73], [1.897, 7.383, 11.346], [3.077, 2.496, 0.277], [9.463, 6.199, 4.889], [4.899, 6.521, 5.007], [6.307, 10.576, 2.828], [9.63, 2.207, 7.294], [2.394, 4.788, 4.229], [1.223, 6.865, 2.495], [8.963, 6.696, 9.857], [6.843, 4.8, 9.529], [0.532, 6.263, 6.32], [1.726, 4.558, 10.406], [10.315, 9.418, 8.778], [5.503, 2.99, 1.743]]}}, "structure_relaxed_by_dft": {"cubic_cell_side_angstrom": 11.552, "positions_angstrom": {"B": [[2.244, 11.345, 7.911], [6.883, 8.873, 0.838], [7.08, 1.182, 6.774], [3.1, 2.028, 4.548]], "Ge": [[7.287, 7.845, 3.315], [6.853, 2.44, 4.38], [9.796, 3.255, 4.289], [2.32, 8.26, 5.239], [8.944, 9.968, 11.192], [3.211, 10.856, 3.742], [11.147, 0.6, 3.476]], "O": [[6.045, 9.821, 1.398], [3.872, 5.371, 4.324], [7.298, 7.784, 1.562], [0.298, 7.37, 11.075], [9.415, 6.67, 11.354], [7.114, 4.483, 7.934], [1.375, 7.793, 3.847], [11.215, 2.307, 3.926], [2.563, 0.912, 3.954], [10.104, 9.059, 0.612], [0.12, 4.556, 10.066], [4.934, 10.947, 3.625], [7.267, 1.082, 5.397], [9.498, 5.447, 8.981], [3.209, 0.634, 7.484], [2.518, 8.458, 10.413], [5.513, 2.489, 3.265], [6.5, 3.698, 5.519], [3.956, 2.371, 10.398], [6.6, 4.152, 1.412], [8.094, 1.581, 7.609], [2.604, 10.291, 2.205], [9.547, 0.402, 2.871], [3.906, 3.202, 1.391], [0.513, 0.306, 2.043], [10.687, 6.731, 5.674], [4.463, 2.945, 7.822], [7.305, 6.339, 9.8], [5.191, 4.633, 9.707], [1.136, 11.128, 7.156], [2.498, 3.189, 4.199], [9.451, 3.181, 5.993], [8.306, 2.814, 3.485], [11.337, 11.061, 4.847], [1.765, 3.26, 11.504], [8.234, 5.714, 5.866], [1.22, 10.478, 11.463], [2.358, 5.802, 10.972], [2.743, 0.908, 0.715], [2.432, 10.749, 9.123], [10.31, 3.062, 8.386], [2.156, 7.497, 1.368], [1.637, 5.361, 2.853], [7.436, 9.065, 11.136], [10.523, 0.939, 6.887], [10.003, 4.941, 3.952], [6.099, 2.005, 0.552], [8.619, 11.422, 0.452], [4.125, 1.926, 5.456], [7.096, 0.41, 2.54], [0.166, 5.332, 7.618], [7.572, 3.746, 10.464], [2.57, 9.981, 5.113], [1.438, 5.25, 5.422], [11.188, 6.99, 1.97], [8.832, 7.322, 3.887], [7.129, 9.534, 3.759], [2.582, 4.131, 9.109], [3.982, 7.766, 5.336], [1.415, 7.596, 6.597], [10.381, 9.872, 7.148], [9.446, 8.005, 8.992], [9.495, 10.471, 9.617], [5.982, 6.831, 3.842], [0.253, 9.301, 9.258], [8.614, 2.285, 1.004], [5.634, 5.981, 6.303], [5.843, 0.866, 7.261]], "Si": [[4.081, 3.529, 9.258], [1.763, 11.273, 1.21], [4.406, 1.56, 7.005], [7.354, 3.082, 0.363], [10.597, 7.509, 0.534], [8.481, 0.806, 1.738], [6.905, 4.968, 6.414], [1.582, 9.749, 10.056], [11.233, 11.114, 6.482], [10.8, 4.574, 8.715], [1.895, 7.288, 11.337], [3.097, 2.391, 0.229], [9.414, 6.169, 4.855], [4.87, 6.472, 4.96], [6.287, 10.583, 2.827], [9.577, 2.174, 7.25], [2.37, 4.779, 4.188], [1.182, 6.891, 2.522], [8.902, 6.69, 9.807], [6.793, 4.817, 9.484], [0.526, 6.226, 6.331], [1.672, 4.453, 10.415], [10.292, 9.377, 8.703], [5.461, 2.99, 1.731]]}}, "run_times": ["melt and quench on the learned potential PET-MAD-S 1.6 (with VASP's single points, to correct its pressure), 6 runs (98 to 103 atoms): 5,920 to 9,894 s each on 4 vCPUs (AMD EPYC).", "r²SCAN+rVV10 relaxation in VASP, 6 runs (98 to 103 atoms): 536 to 1,106 s each on 16 vCPUs (AMD EPYC, Intel Xeon).", "r²SCAN response to a field in VASP, 4 runs (98 to 103 atoms): 1,626 to 3,904 s each on 16 vCPUs (AMD EPYC).", "r²SCAN response to a field in VASP (again, by damped steps, as the Born charges had missed their sum rule), 2 runs (98 atoms): 1,422 to 2,414 s each on 16 vCPUs (AMD EPYC, Intel Xeon).", "r²SCAN+rVV10 force constants in VASP, 4 runs (98 to 103 atoms): 854 to 1,570 s each on 16 vCPUs (AMD EPYC, Intel Xeon).", "r²SCAN+rVV10 elastic constants in VASP, 6 runs (98 to 103 atoms): 2,021 to 4,188 s each on 16 vCPUs (AMD EPYC).", "HSE06 levels in VASP, 4 runs (98 to 103 atoms): 205 to 400 s each on 16 vCPUs (AMD EPYC).", "r²SCAN optical spectrum in VASP, 4 runs (98 to 103 atoms): 395 to 1,436 s each on 16 vCPUs (AMD EPYC, Intel Xeon)."]}